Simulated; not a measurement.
{"formula": "Y2O2Se", "space_group": "P-3m1", "property": "infrared spectrum", "method": {"name": "r²SCAN, from the harmonic vibrations at Γ and the Born charges", "program": "dft", "known_error": "In our tests of r²SCAN on 200 measured infrared and Raman lines of 41 crystals, half of the frequencies were within 1.6% and nine in ten within 7%, soft ones worst, but no intensity was compared with a measurement."}, "notes": ["By symmetry, the optical modes are 2A1g + 2Eg, seen in Raman spectra alone; and 2A2u + 2Eu, seen in infrared spectra alone.", "Only a few kinds of bond are examined in naming a mode's motion, so it may also stretch others.", "The lines are at their harmonic, transverse frequencies. Stability away from Γ wasn't calculated. Intensities are areas, averaged over directions and for a mole of the formula as it's written. A relative one has the largest as 100, and is null where symmetry forbids the line. Brackets give the direction of the field that is absorbed. Only the main shares of the kinetic energy are given.", "The remaining notes are on the crystal's structure and ground state.", "The gap in r²SCAN is typically 20 to 30% too narrow, by our tests."], "caution": "The crystal's structure or ground state is in some doubt; see the notes after the results.", "structure": {"cell": {"a": 3.833, "c": 6.804}, "sites": [["Y", "2d", "1/3", "2/3", 0.2912], ["O", "2d", "1/3", "2/3", 0.6254], ["Se", "1a", 0, 0, 0]], "relaxed_in": "r²SCAN", "starting_structure": "a calculated one from the Materials Project"}, "values": {"infrared_active_lines": 4, "strongest_line_cm-1": 353, "its_intensity_km_per_mol": 2147, "total_intensity_km_per_mol": 3805, "highest_polar_longitudinal_frequency_cm-1": 571, "lines": [{"frequency_cm-1": 139, "symmetry": "Eg", "relative_intensity": null, "raman_active": true, "kinetic_energy": "Y 97%"}, {"frequency_cm-1": 143, "symmetry": "Eu (⊥ c)", "relative_intensity": 10, "raman_active": false, "kinetic_energy": "Se 72%, Y 25%"}, {"frequency_cm-1": 188, "symmetry": "A2u (∥ c)", "relative_intensity": 15, "raman_active": false, "kinetic_energy": "Se 68%, Y 32%"}, {"frequency_cm-1": 255, "symmetry": "A1g", "relative_intensity": null, "raman_active": true, "kinetic_energy": "Y 98%"}, {"frequency_cm-1": 353, "symmetry": "Eu (⊥ c)", "relative_intensity": 100, "raman_active": false, "kinetic_energy": "O 87%", "motion": "stretches Y–O"}, {"frequency_cm-1": 419, "symmetry": "Eg", "relative_intensity": null, "raman_active": true, "kinetic_energy": "O 97%", "motion": "stretches Y–O"}, {"frequency_cm-1": 423, "symmetry": "A2u (∥ c)", "relative_intensity": 52, "raman_active": false, "kinetic_energy": "O 89%", "motion": "stretches Y–O"}, {"frequency_cm-1": 464, "symmetry": "A1g", "relative_intensity": null, "raman_active": true, "kinetic_energy": "O 98%", "motion": "stretches Y–O"}]}, "ground_state": {"method": "r²SCAN", "program": "dft", "energy_above_hull_meV_per_atom": 0, "magnetic_order": "none"}, "notes_on_the_results": {"notes": ["The Born charges, as means over directions and each element's atoms, are 3.78 for Y, −2.71 for O and −2.14 for Se.", "The remaining notes are on the crystal's structure and ground state.", "Learned potentials relaxed some other structures of this formula and put them higher, and DFT didn't calculate them, so one may still be lower."]}, "run_times": {"this_property": ["r²SCAN DFPT Γ-point phonons, permittivity and Born charges with their ground state (5 atoms, 196 k-points, further k-points of its own for the field's response): 43 s on 4 vCPUs (Intel Xeon 6975P-C)."]}}